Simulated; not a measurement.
{"formula": "FeNi2Cu", "space_group": "P4/mmm", "property": "Bader charges", "method": {"name": "r²SCAN, with Bader's analysis of the density", "program": "our DFT code", "known_error": "In our tests on over 100 crystals, our DFT code's and VASP's mean charges of an element differed by 0.01 e in the median, and by about 0.3 e at most, in perchlorates, where our DFT code's match a calculation with all the electrons."}, "notes": ["A Bader charge is not an oxidation state: in a salt it's usually smaller, and in an alloy it also counts how the atoms share the space.", "Our own script averages the atoms' charges, and gives any maximum of the density on a bond between two like atoms of a non-metal or metalloid to those atoms.", "Electrons between the atoms, as in an electride, count as an atom's unless the density has a maximum there.", "The remaining notes are on the crystal's structure and ground state.", "r²SCAN puts the magnetic metals Cr, Fe and Co too low in energy beside many of their compounds, so one that has been made can seem unstable, most of all where that element is among its competing phases.", "r²SCAN can give a metal moments that are too large, or that the real one lacks, and can choose the wrong order."], "structure": {"cell": {"a": 2.525, "c": 6.939}, "sites": [["Fe", "1a", 0, 0, 0], ["Ni", "2h", 0.5, 0.5, 0.2488], ["Cu", "1b", 0, 0, 0.5]], "relaxed_in": "r²SCAN", "starting_structure": "a calculated one from the Alexandria database"}, "values": {"mean_charges_e": {"Fe": 0.37, "Ni": -0.19, "Cu": 0.01}, "mean_basin_volumes_Å3": {"Fe": 10.4, "Ni": 11.4, "Cu": 11.0}}, "ground_state": {"method": "r²SCAN", "program": "our DFT code", "energy_above_hull_meV_per_atom": 70, "magnetic_order": "ferromagnetic"}, "run_times": {"this_property": ["Our DFT code, r²SCAN single point with Bader charges (4 atoms, 5,408 k-points, spin-polarised): 2.5 min on 4 vCPUs (Intel Xeon)."]}}